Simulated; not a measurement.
{"formula": "TiRhAs", "space_group": "Pnma", "property": "Seebeck coefficient against doping and temperature", "of": {"carriers": "holes"}, "method": {"name": "Boltzmann equation at a constant relaxation time, on r²SCAN's bands with spin–orbit coupling", "program": "The DFT code and BoltzTraP2 26.3.1", "known_error": "In our tests on six undoped semimetals at 300 K, it had the wrong sign in four, and missed the measured coefficients by 9 to 177 μV/K. In later tests with the DFT code on ScAs and WSi₂, whose bands overlap by over 1 eV, it had the right signs, and missed their small coefficients by up to 7 μV/K. Our only test on a doped crystal whose bands overlap by over 0.1 eV in r²SCAN was Cu₃SbSe₄, which is really a semiconductor, and there it missed measured coefficients by up to 340 μV/K."}, "notes": ["BoltzTraP2 interpolated the bands from 691 k-points that symmetry leaves distinct, and misses further points near the edges by about 2 meV.", "Each mass is that of one parabolic band with as many holes and the same conductivity or Seebeck coefficient. Those are of the holes alone, and count the undoped crystal's own among them.", "The values without an axis are for grains of all orientations side by side.", "While one sign of carrier conducts, the coefficient depends on how the relaxation time changes with energy, and not on its length. The second set of values has scattering in proportion to the density of states, which in doped crystals missed measurements by more, nearly always falling short, and sometimes had the wrong sign. Among undoped semimetals it had the measured sign in CoSi, NbP, NbAs, TaAs and ScAs, but on r²SCAN's bands not in Fe₂VAl.", "Doping only moves the Fermi level in the static crystal's bands, which is crude at 10²¹ per cm³. Phonon drag and polarons are left out, and whether the crystal can be so doped or so heated isn't calculated.", "The remaining notes are on the crystal's structure and ground state.", "A real form can lie above another if it is made at high pressure or temperature. DFT can also misrank two forms, as r²SCAN puts rutile above anatase, and hcp Co above bcc."], "caution": "Some of these results are doubtful; see the notes after them.", "values": {"net_doping_per_cm3": [1e+18, 1e+19, 1e+20, 1e+21], "seebeck_coefficient_microvolt_per_K": {"300 K": [25, 26, 40, 62], "600 K": [16, 17, 25, 66], "900 K": [14, 15, 19, 51]}, "seebeck_coefficient_with_scattering_by_density_of_states_microvolt_per_K": {"300 K": [-41, -41, -40, -24], "600 K": [-37, -37, -39, -44], "900 K": [-26, -26, -28, -38]}, "seebeck_coefficient_by_axis_microvolt_per_K": {"a": {"300 K": [8, 9, 22, 60], "600 K": [9, 10, 16, 57], "900 K": [15, 15, 19, 44]}, "b": {"300 K": [35, 36, 53, 76], "600 K": [22, 23, 34, 87], "900 K": [18, 19, 24, 68]}, "c": {"300 K": [37, 38, 48, 48], "600 K": [19, 20, 26, 50], "900 K": [8, 8, 12, 37]}}, "conductivity_over_relaxation_time_1e18_per_ohm_m_s": {"300 K": [20, 20, 21, 38], "600 K": [28, 28, 28, 36], "900 K": [34, 34, 34, 38]}, "conductivity_over_relaxation_time_by_axis_1e18_per_ohm_m_s": {"a": {"300 K": [24, 24, 24, 38], "600 K": [31, 31, 31, 38], "900 K": [37, 37, 37, 41]}, "b": {"300 K": [18, 18, 20, 40], "600 K": [28, 28, 28, 39], "900 K": [38, 38, 38, 43]}, "c": {"300 K": [19, 19, 20, 35], "600 K": [24, 24, 24, 30], "900 K": [28, 28, 28, 31]}}, "undoped_seebeck_coefficient_microvolt_per_K": {"300 K": 25, "600 K": 16, "900 K": 14}, "undoped_seebeck_coefficient_with_scattering_by_density_of_states_microvolt_per_K": {"300 K": -41, "600 K": -37, "900 K": -26}, "undoped_seebeck_coefficient_by_axis_microvolt_per_K": {"a": {"300 K": 8, "600 K": 9, "900 K": 15}, "b": {"300 K": 34, "600 K": 22, "900 K": 18}, "c": {"300 K": 37, "600 K": 19, "900 K": 8}}, "undoped_conductivity_over_relaxation_time_1e18_per_ohm_m_s": {"300 K": 20, "600 K": 28, "900 K": 34}, "undoped_conductivity_over_relaxation_time_by_axis_1e18_per_ohm_m_s": {"a": {"300 K": 24, "600 K": 31, "900 K": 37}, "b": {"300 K": 18, "600 K": 28, "900 K": 38}, "c": {"300 K": 19, "600 K": 24, "900 K": 28}}, "undoped_carriers_of_each_sign_per_cm3": {"300 K": 1.7e+20, "600 K": 3.6e+20, "900 K": 6.7e+20}, "fermi_level_below_the_valence_band_top_eV": {"300 K": [0.03, 0.03, 0.04, 0.11], "600 K": [0.01, 0.01, 0.01, 0.08], "900 K": [-0.01, -0.01, -0.01, 0.05]}, "conductivity_mass_in_electron_masses": {"300 K": [0.6, 0.6, 0.62, 0.84], "600 K": [0.97, 0.97, 0.98, 1.2], "900 K": [1.4, 1.4, 1.4, 1.5]}, "seebeck_mass_in_electron_masses": {"300 K": [2.7, 2.7, 2.8, 3.0], "600 K": [2.9, 2.9, 2.9, 2.8], "900 K": [2.8, 2.8, 2.8, 2.8]}, "highest_power_factor_over_relaxation_time_1e10_W_per_m_K2_s": {"300 K": 14, "600 K": 15, "900 K": 10}, "doping_at_that_power_factor_per_cm3": {"300 K": 1e+21, "600 K": 1e+21, "900 K": 1e+21}, "seebeck_coefficient_at_that_power_factor_microvolt_per_K": {"300 K": 62, "600 K": 66, "900 K": 51}, "overlap_of_these_bands_eV": 0.14}, "structure": {"cell": {"a": 6.363, "b": 3.811, "c": 7.392}, "sites": [["Ti", "4c", 0.0318, 0.25, 0.1821], ["Rh", "4c", 0.1427, 0.25, 0.5643], ["As", "4c", 0.2485, 0.25, 0.8783]], "relaxed_in": "r²SCAN", "starting_structure": "a measured one from the Crystallography Open Database"}, "ground_state": {"method": "r²SCAN", "program": "dft", "energy_above_hull_meV_per_atom": 53, "magnetic_order": "none"}, "notes_on_the_results": {"notes": ["The undoped crystal's own electrons and holes change the coefficient by 10 μV/K or more up to 10²¹ per cm³ at 300 K, up to 10²¹ at 600 K and up to 10²¹ at 900 K, and the second set's often at heavier doping and lower temperature too. Those values hang on the overlap, and on giving electrons and holes the same relaxation time. r²SCAN can close a real gap. HSE06 gives these bands no gap.", "The bands have an overlap of 0.14 eV, against an overlap of 0.14 eV without spin–orbit coupling. A narrow gap or an overlap can change much with the method, and these results with it.", "Within 0.3 eV of their top, the valence bands have maxima at a point near k = (0, 0, 0.31) (2 valleys), at a point near k = (0.32, 0.16, 0.27) (8 valleys, 0.01 eV lower), at a point near k = (0.28, 0, 0) (2 valleys, 0.06 eV lower), at Γ (one valley, 0.07 eV lower) and further off at other points. Here k is in the reciprocal axes of the conventional cell. Valleys with a barrier of under 15 meV between them count as one.", "If the real crystal has a gap, even HSE06 may leave it too narrow or closed, since the structure was relaxed without one, which can move the bonds that set it.", "The undoped values hang on the overlap, and the coefficient above all on the assumption that electrons and holes have the same relaxation time. At 300, 600 and 900 K the two sets disagree even in its sign, so the bands alone don't settle it.", "The highest power factor is sought among the dopings of 10¹⁷ to 10²¹ per cm³ that give the coefficient the carriers' own sign, and leave the Fermi level within 0.5 eV of the overlap. At 300, 600 and 900 K it is still rising at one of those limits. At 300, 600 and 900 K its coefficient is under 100 μV/K in size, so the carriers' own conduction of heat would leave a poor thermoelectric.", "The remaining notes are on the crystal's structure and ground state.", "The crystal lies 53 meV per atom above another structure of this formula, one from OQMD in space group F-43m.", "The ground state's bands, in r²SCAN, touch or overlap only slightly, and that functional can close a real gap."]}, "run_times": {"this_property": ["r²SCAN+SOC single point with band energies, 6 runs (12 atoms, 320 k-points): from 44 s (bands at 52 k-points) to 72 s (bands at 176 k-points) on 16 vCPUs (AMD EPYC), summing to 6.0 min.", "BoltzTraP2, band interpolation and Boltzmann transport (12 atoms, 16 bands, 691 irreducible k-points): 30 s on 4 vCPUs (AMD EPYC).", "BoltzTraP2, band interpolation and search for valleys (12 atoms, 16 bands, 691 irreducible k-points): 23 s on 4 vCPUs (AMD EPYC).", "Together these used 99 vCPU-minutes."]}}